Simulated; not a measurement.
{"formula": "K3Ce3SnSe8", "space_group": "R-3m", "property": "orbital make-up of the electronic states", "method": {"name": "r²SCAN+rVV10, with Löwdin's projections of the states", "program": "our DFT code", "known_error": "In our tests on 61 crystals, our DFT code and VASP agreed within 0.05 eV on a centre and 1 point on a share nine times in ten, but another choice of orbitals often changes a share by 10 to 60% of itself, and typically moves a centre by 0.1 eV, or by 0.3 for an early metal's d and 0.7 for a metal's p."}, "notes": ["Our DFT code projects the states on free atoms' orbitals, made orthogonal by Löwdin's method, and our own script averages over energy, so counts and shares are approximate.", "A shell's centre is the mean energy of the middle 80% of its filled states, over all its element's atoms, and its marks are the means around their 10% and 90% points. Its count includes its share of the bonds, so a formally empty shell has one too.", "Densities of states are of both spins, and are converged to about 5%, except beside narrow peaks and in dips. Those at the Fermi level are averaged over about 0.1 eV, so beside a steep edge they take in its tail.", "The empty d shell of K isn't projected on, though those of Ca, Sr and Ba are. So the other atoms' figures take in part of that weight, and can read up to about a fifth higher than they would beside one of those three.", "Most metals' empty p shells aren't projected on, so their neighbours' counts and shares take in part of that weight.", "The d shell of Ce is wide enough to take in part of the neighbours' states, so its weight in the filled states and at the Fermi level can be too high.", "These states are calculated without spin–orbit coupling, which would split Ce 4f, Se 4p and Sn 5p.", "The remaining notes are on the crystal's structure and ground state.", "r²SCAN leaves the 4f electron of trivalent Ce at the Fermi level, which can make an insulator a metal. A partly filled 4f shell has several states in r²SCAN, and a calculation can end in one that is up to 0.1 eV per atom above the lowest.", "r²SCAN+rVV10 can give a metal moments that are too large, or that the real one lacks, and can choose the wrong order."], "caution": "The crystal's structure or ground state is in some doubt; see the notes after the results.", "structure": {"cell": {"a": 8.506, "c": 22.956}, "sites": [["K", "9d", 0.5, 0, 0.5], ["Ce", "9e", 0.5, 0, 0], ["Sn", "3a", 0, 0, 0], ["Se", "6c", 0, 0, 0.2623], ["Se", "18h", 0.1743, 0.8257, 0.5988]], "relaxed_in": "r²SCAN+rVV10", "starting_structure": "a calculated one from the Alexandria database"}, "values": {"filled_shells": {"K 3p": {"electrons_per_atom": 6.0, "centre_eV": -13.99, "lower_mark_eV": -14.1, "upper_mark_eV": -13.8}, "Ce 5d": {"electrons_per_atom": 1.8, "centre_eV": null, "lower_mark_eV": null, "upper_mark_eV": -1.8}, "Ce 4f": {"electrons_per_atom": 1.2, "centre_eV": -0.39, "lower_mark_eV": -1.9, "upper_mark_eV": 0.0}, "Sn 5s": {"electrons_per_atom": 1.4, "centre_eV": -7.22, "lower_mark_eV": -11.6, "upper_mark_eV": -2.9}, "Sn 5p": {"electrons_per_atom": 1.9, "centre_eV": null, "lower_mark_eV": null, "upper_mark_eV": -2.9}, "Se 4p": {"electrons_per_atom": 4.7, "centre_eV": -2.33, "lower_mark_eV": -3.6, "upper_mark_eV": -1.5}}, "states_at_the_fermi_level_per_eV_per_atom": null, "mean_states_per_eV_per_atom_in_ranges_from_the_fermi_level": {"−1.5 to 0 eV": null, "−0.3 to 0 eV": 0.63, "0 to 0.3 eV": 0.24, "0 to 1.5 eV": 0.51}, "shares_at_the_fermi_level_percent": {"Ce 4f": 91, "Se 4p": 4, "Sn 5s": 2, "Ce 5d": 2}, "states_at_the_fermi_level_per_eV_per_atom_of_its_element": null}, "ground_state": {"method": "r²SCAN+rVV10", "program": "our DFT code", "energy_above_hull_meV_per_atom": 44, "magnetic_order": "ferromagnetic", "kind_of_order_is_decided_in_this_method": false}, "notes_on_the_results": {"notes": ["Part of Ce 5d lies far down, among the s bands, which pull its lower mark down to −11.6 eV, and can pull its centre too, which comes out at −3.51 eV, so neither is given as a value.", "Part of Sn 5p lies far down, among the s bands, which pull its lower mark down to −12.5 eV, and can pull its centre too, which comes out at −4.99 eV, so neither is given as a value.", "Energies are from the Fermi level, and states are counted down to −12 eV, or −17 for K 3p, Ce 5d, Sn 5s, Sn 5p and Se 4p. A shell may have gaps between its marks, so its centre is a mean and needn't be a level. Weight in a distant band can pull a mark far out, and the centre too.", "No value is given for the states at the Fermi level, since the states vary too steeply with energy there for an average to describe them.", "No value is given for the mean density of states from −1.5 to 0 eV, since the k-mesh may be too coarse for it.", "Within 1.5 eV of the Fermi level the density of states, per eV and atom and averaged over about 0.1 eV, is highest (2.56) at the upper end of that range. Unaveraged, it is under 0.002, as in a gap or a very light band, from about −1.16 to −0.61 eV.", "The remaining notes are on the crystal's structure and ground state.", "The magnetic order is undecided, since the lowest states are too close to rank with confidence.", "The ground state's Fermi level lies about 0.5 eV below a gap of about 0.3 eV, with 2 holes between them for every 15 atoms."]}, "run_times": {"this_property": ["Our DFT code, r²SCAN+rVV10 single point with density of states (15 atoms, 5×5×5 k-mesh, 10×10×10 k-mesh for the density of states, spin-polarised): 4.5 min on 16 vCPUs (Intel Xeon)."]}}